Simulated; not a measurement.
{"fragment": "NiCl", "formula": "NiCl", "covered_by": "Cl*, 10 in the cell, or 8.7 a nm²", "face": "NiSi₂(111)", "about": "Part of a network of reactions for the thermal atomic layer deposition of NiSi2 on itself. The slab was cut from the crystal at rev-vdW-DF2's lattice (a = 5.437 Å), and is 10.9 Å thick, with its lowest 50% of atoms held and Si outermost. In rev-vdW-DF2 it had the lowest surface energy of 18 endings of 9 low-index faces that aren't polar, each in its smallest cell, at chemical potentials midway between those of the film's equilibria with its two neighbouring solids. In rev-vdW-DF2's tests of this slab with Cl, CO and an adatom, a finer k-mesh than the energies' moved an energy of adsorption by up to 0.02 eV (2.5%), a wider cell (where the site was the same) by 0.009 eV (1.1%), and more held layers by 0.01 eV (1.2%), where the percentages are of those energies' mean size.", "method": "Plane-wave PAW DFT in our DFT code. rev-vdW-DF2 made the structures and vibrations, from starts that learned potentials proposed, and r²SCAN+rVV10, optB88-vdW and RPBE are single points on those structures. optB88-vdW is close kin to rev-vdW-DF2, so their agreement shows little. RPBE has no dispersion, so it binds large fragments too weakly, to the slab and to each other. A star marks what is adsorbed. Energies are electronic, with no zero-point energy unless they say so. PET-MAD ran with D3 dispersion. The slab is Ni36Si72, with its lowest 54 atoms held, in a cell of 1.15 nm² by 27.5 Å, with a dipole correction. Its k-mesh is 2×2 shifted for structures and 3×3 shifted for energies, which are extrapolated from a Gaussian smearing of 0.2 eV. Each energy had a search for lower electronic states. rev-vdW-DF2's also tested for a magnet, and the other methods have spin only where it found one. In a bond or a structure the slab's atoms are marked (s) and the layer's (l), and z is from the slab's highest atom under the layer alone. Atoms count as bonded within 1.22 times the sum of their covalent radii plus 0.1 Å, and hollows of different stacking aren't told apart. Wavenumbers are with the slab held still, so by the reduced mass the stretch of a bond to one of its atoms is too low, by up to about half where that atom is much the lighter. The layer is held still too, so the stretch of a heavy atom's bond to one of its light atoms can be several times too low. The layer's copies are spectators, and whatever the equation names is added to them. Every structure has that same count, which stay whole on the slab but are arranged anew, and its energy is taken against the layer alone, as its own search arranged it, which needn't be the lowest way. What is added can squeeze the spectators into the rest of a small cell, which can cost more than on a wide face at this coverage. Only a metal atom that is added, bare or in a complex, may bond to spectators, and not if one of its ligands is their like. Any other bond to one counts as another species, and so as another step. Whether such a layer would form, or last at a process's temperature, isn't tested here.", "the_layer_alone_in_rev-vdW-DF2": {"copies_by_their_bonds": {"Cl to 1 Si": 9, "Cl to 1 Ni and 1 Si": 1}, "it_rebuilds_the_face": "It moves atoms of the slab by up to about 1.0 Å."}, "known_errors": ["Against 9 binding energies of H, O and small molecules on Ru, Rh and Ir, derived from measurements, the mean absolute error was 0.33 eV (29% of the mean size) in rev-vdW-DF2, 0.49 (43%) in r²SCAN+rVV10, 0.33 (29%) in optB88-vdW and 0.29 (25%) in RPBE. In rev-vdW-DF2, all of them were too strong. RPBE's error is mostly that of NH₃ and two alkanes, which it binds too weakly or not at all. In rev-vdW-DF2, 7 differences between them of over 0.2 eV (0.61 on average) were 25% off, and 100% had the right sign. So rev-vdW-DF2 missed our pass mark (0.2 eV and 25%, with differences under 50% off and 85% right in sign). Trends between faces are barely tested. No measured case had a halogen, a precursor or a large ligand, or was on Mo or a compound.", "In all 26 whole reactions that were checked against tabulated enthalpies (of metal halides, carbonyls and RuO₄), all four methods put the way from the gaseous precursor to the film too far uphill, by a mean 1.6 to 1.9 eV a molecule (47% to 57% of the mean size). Their spread doesn't show this error, and how it's shared among the steps is unknown.", "That check is of clean faces. Among spectators only two values were checked, water's binding among O on Ru and CO's barrier to burning among O on Rh (with 0.44 of a layer, against the measured 0.5), and the mean absolute error was 0.18 eV (20% of the mean size) in rev-vdW-DF2, 0.33 (37%) in r²SCAN+rVV10, 0.18 (21%) in optB88-vdW and 0.27 (30%) in RPBE. These are too few for a pass.", "A lower arrangement may exist. A fragment that is no step's reactant has seldom had such a start.", "Of 161 random states and tops on covered faces, a search twice as long from another seed found one lower by over 0.1 eV for 29 (18%), by 1.12 eV at most, and only a higher one for 25. It found one for 1 of the 2 that had none.", "In 14 random cases with no spin in the narrower cells, VASP's r²SCAN+rVV10 gave the saddles' heights over their two ends within 0.008 eV of this program's on average (1.0% of their mean size), and 0.04 eV at worst."], "search": "The learned potential PET-MAD relaxed 121 starts, and then 64 changes to the lowest. Some were set aside, as it bonded to a spectator (88 starts); one of the slab's atoms left its site (4 starts). Another learned potential relaxed the lowest again. DFT relaxed 5 of the proposed structures.", "reaction": "Ni(solid) + HCl(g) → NiCl* + 0.5 H2(g)", "its_energy_eV": {"covered": {"rev-vdW-DF2": 0.11, "r²SCAN+rVV10": 0.28, "optB88-vdW": 0.06, "RPBE": 0.97, "range": "0.91 eV, 256% of their mean size (0.22 eV without RPBE)", "signs": "agree"}, "clean": {"rev-vdW-DF2": -1.35, "r²SCAN+rVV10": -1.41, "optB88-vdW": -1.36, "RPBE": -1.15}}, "rise_from_the_clean_face_eV": {"rev-vdW-DF2": 1.46, "r²SCAN+rVV10": 1.69, "optB88-vdW": 1.42, "RPBE": 2.12, "range": "0.70 eV, 42% of their mean size (0.27 eV without RPBE)", "signs": "agree"}, "in_rev-vdW-DF2": {"bonded": "Ni to 3 Ni and 4 Si; Cl to 1 Si", "bonded_on_the_clean_face": "Ni to 3 Ni and 4 Si; Cl to 1 Si", "bonds_to_the_slab_Å": {"Ni1–Si(s)": [2.16, 2.27, 2.29, 2.31], "Ni1–Ni(s)": [2.44, 2.61, 2.63], "Cl2–Si(s)": [2.17]}, "own_bonds_Å": {"Ni1–Cl2": 2.45}, "bader_charge_e": -0.88, "bader_charges_e": {"Ni1": -0.27, "Cl2": -0.61}, "work_function_eV": {"the_layer_alone": 5.73, "with_it": 5.67}, "to_the_nearest_spectators_Å": ["Cl2–Cl(l) 3.22", "Ni1–Cl(l) 3.30", "Ni1–Cl(l) 3.31"], "structure_Å": "Ni1 0.00 0.00 -0.21; Cl2 -0.07 -1.78 1.46; Si(s) 0.00 -0.09 -2.37; Ni(s) -1.96 -1.14 -1.54; Ni(s) 1.95 -1.19 -1.48; Ni(s) 0.01 2.13 -1.41; Si(s) -0.04 -2.22 -0.67; Si(s) -2.08 0.96 -0.25; Si(s) 2.03 1.08 -0.33; Cl(l) 0.88 -4.76 0.69; Cl(l) -2.59 0.59 1.75; Cl(l) 2.41 1.18 1.73"}, "notes_on_the_results": {"doubts": ["NiCl*, with the layer, moves an atom of the slab by about 1.11 Å, so it doesn't simply lie on the face as that was cut."]}, "run_times": ["a search for a fragment's layers with the learned potential PET-MAD (126 atoms): 3,204 s on 16 vCPUs (AMD EPYC).", "anneals by molecular dynamics, and relaxations with a learned potential, and not DFT (118 atoms): 46 s on one shared H100.", "relaxations with a learned potential, and not DFT, 2 runs (118 to 120 atoms): 1 s each on one shared H100.", "rev-vdW-DF2 relaxation of a slab in our DFT code, 8 runs (118 to 120 atoms): 68 to 396 s each on 16 vCPUs (AMD EPYC, Intel Xeon).", "rev-vdW-DF2 single point on a slab in our DFT code, with a search for lower electronic states, 3 runs (118 to 120 atoms): 37 to 426 s each on 16 vCPUs (AMD EPYC, Intel Xeon).", "a search for a fragment's poses with the learned potential PET-MAD (110 atoms): 280 s on 16 vCPUs (AMD EPYC).", "a search for a fragment's poses among spectators with the learned potential PET-MAD (120 atoms): 558 s on 16 vCPUs (AMD EPYC).", "r²SCAN+rVV10 single point on a slab in our DFT code, with a search for lower electronic states, 2 runs (118 to 120 atoms): 163 to 282 s each on 16 vCPUs (AMD EPYC).", "optB88-vdW single point on a slab in our DFT code, with a search for lower electronic states, 2 runs (118 to 120 atoms): 92 to 143 s each on 16 vCPUs (AMD EPYC, Intel Xeon).", "RPBE single point on a slab in our DFT code, with a search for lower electronic states, 2 runs (118 to 120 atoms): 75 to 80 s each on 16 vCPUs (AMD EPYC, Intel Xeon).", "rev-vdW-DF2 force constants of an adsorbate by finite differences in our DFT code (120 atoms): 301 s on 16 vCPUs (Intel Xeon)."]}